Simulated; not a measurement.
{"formula": "(N2H6)Br2·2H2O", "space_group": "P2_1/c", "property": "band gap", "method": {"name": "HSE06, without phonons or spin–orbit coupling, but for the values that name the coupling", "program": "dft", "known_error": "In our tests on crystals of molecules or rare-gas atoms, HSE06's gap was 2 to 4.6 eV narrower than our G₀W₀'s and 3.8 narrower than one measured band gap, though 0.3 above one edge of absorption."}, "notes": ["Coordinates of k are in the reciprocal axes of the conventional cell."], "caution": "The crystal's structure or ground state is in some doubt; see the notes after the results.", "structure": {"cell": {"a": 6.586, "b": 6.984, "c": 7.879, "beta": 115.57}, "sites": [["N", "4e", 0.0649, 0.0204, 0.4482], ["H", "4e", 0.0429, 0.5791, 0.184], ["H", "4e", 0.1395, 0.6062, 0.9291], ["H", "4e", 0.1868, 0.1224, 0.5248], ["H", "4e", 0.2616, 0.5889, 0.4852], ["H", "4e", 0.3734, 0.6945, 0.3726], ["O", "4e", 0.2297, 0.6803, 0.381], ["Br", "4e", 0.3362, 0.1292, 0.2121]], "relaxed_in": "r²SCAN+rVV10", "starting_structure": "a calculated one from the Materials Project"}, "values": {"band_gap_eV": 5.85, "gap_type": "direct", "valence_top_at": "Γ", "conduction_bottom_at": "Γ", "least_direct_gap_eV": 5.85, "band_gap_with_spin_orbit_eV": 5.75}, "ground_state": {"method": "r²SCAN+rVV10", "program": "dft", "energy_above_hull_meV_per_atom": 87, "band_gap_eV": 5.05, "magnetic_order": "none"}, "notes_on_the_results": {"notes": ["The valence bands are as high at a point near k = (0.26, 0, −0.07), to within 0.01 eV.", "The gap with spin–orbit coupling is HSE06's, less the 0.10 eV that the coupling takes from the gap in r²SCAN on this structure.", "The remaining notes are on the crystal's structure and ground state.", "Learned potentials relaxed some other structures of this formula and put them higher, and DFT didn't calculate them, so one may still be lower."]}, "run_times": {"this_property": ["HSE06 single point with band energies (32 atoms, 20 k-points, bands at 7 k-points): 17 s on 16 vCPUs (AMD EPYC).", "r²SCAN single point (32 atoms, 36 k-points): 9 s on 4 vCPUs (AMD EPYC).", "r²SCAN single point (32 atoms, 120 k-points): 7 s on 16 vCPUs (AMD EPYC).", "r²SCAN single point with band energies, 2 runs (32 atoms, 36 k-points): 6 s (bands at 16 k-points) and 10 s (bands at 93 k-points) on 16 vCPUs (AMD EPYC).", "r²SCAN+SOC single point with band energies (32 atoms, 36 k-points, with a search for the band edges over many further k-points): 12 s on 16 vCPUs (AMD EPYC).", "Together these used 14 vCPU-minutes.", "Of these, the runs added for a study of the band edges with spin–orbit coupling (methods run: r²SCAN, r²SCAN+SOC) used 9.9 vCPU-minutes.", "A calculation may also rest on runs that weren't added for it."]}}